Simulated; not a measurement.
{"formula": "BaZn(SO4)2", "space_group": "P-3", "property": "spin–orbit splittings at the band edges", "method": {"name": "r²SCAN with spin–orbit coupling", "program": "dft", "known_error": "In our tests on 11 semiconductors with no atom heavier than tellurium, r²SCAN's split-off energies were typically 5% under the measured ones (in Carrier and Wei, arXiv:cond-mat/0403409), while its gaps are usually too narrow, and its spin splittings have had only one test against measurement (Sakano et al., arXiv:1205.3005)."}, "notes": ["The bands, and so the gap, were made self-consistent with spin–orbit coupling, with no atom moved.", "The crystal has an inversion, which with time reversal keeps every level twofold, so no band's spins are split.", "The remaining notes are on the crystal's structure and ground state.", "The gap in r²SCAN is typically 20 to 30% too narrow, by our tests."], "structure": {"cell": {"a": 4.948, "c": 7.542}, "sites": [["Ba", "1a", 0, 0, 0], ["Zn", "1b", 0, 0, 0.5], ["S", "2d", "1/3", "2/3", 0.2684], ["O", "2d", "1/3", "2/3", 0.0711], ["O", "6g", 0.0791, 0.3592, 0.3278]], "relaxed_in": "r²SCAN", "starting_structure": "a calculated one from the Alexandria database"}, "values": {"r²SCAN_gap_without_the_coupling_eV": 6.07, "r²SCAN_gap_with_the_coupling_eV": 6.06, "valence_top_at": "A", "conduction_bottom_at": "Γ", "valence_spin_splitting_meV": 0, "valence_spin_splitting_coefficient_α_eV_Å": 0, "conduction_spin_splitting_meV": 0, "conduction_spin_splitting_coefficient_α_eV_Å": 0}, "ground_state": {"method": "r²SCAN", "program": "dft", "energy_above_hull_meV_per_atom": 9, "magnetic_order": "none"}, "notes_on_the_results": {"notes": ["Without the coupling, neither edge is a threefold level that lies clear of the other bands, so no split-off energy is given."]}, "run_times": {"this_property": ["r²SCAN+SOC single point with band energies (12 atoms, 75 k-points, with a search for the band edges over many further k-points): 9 s on 16 vCPUs (AMD EPYC)."]}}